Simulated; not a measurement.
{"formula": "Ca2Ag3Al", "space_group": "P6_3/mmc", "property": "orbital make-up of the electronic states", "method": {"name": "r²SCAN, with Löwdin's projections of the states", "program": "our DFT code", "known_error": "In our tests on 61 crystals, our DFT code and VASP agreed within 0.05 eV on a centre and 1 point on a share nine times in ten, but another choice of orbitals often changes a share by 10 to 60% of itself, and typically moves a centre by 0.1 eV, or by 0.3 for an early metal's d and 0.7 for a metal's p."}, "notes": ["Our DFT code projects the states on free atoms' orbitals, made orthogonal by Löwdin's method, and our own script averages over energy, so counts and shares are approximate.", "A shell's centre is the mean energy of the middle 80% of its filled states, over all its element's atoms, and its marks are the means around their 10% and 90% points. Its count includes its share of the bonds, so a formally empty shell has one too.", "Energies are from the Fermi level, and states are counted down to −12 eV, or −17 for Al 3p. A shell may have gaps between its marks, so its centre is a mean and needn't be a level. Weight in a distant band can pull a mark far out, and the centre too.", "Densities of states are of both spins, and are converged to about 5%, except beside narrow peaks and in dips. Those at the Fermi level are averaged over about 0.1 eV, so beside a steep edge they take in its tail.", "The rest of the states lies in shells that aren't named, such as most elements' outer s, or in no orbital, as between the atoms. Most metals' empty p shells aren't projected on, so their neighbours' counts and shares take in part of that weight.", "The empty d shell of Ca is projected on for the shares, and not for the counts.", "The d shell of Ca is wide enough to take in part of the neighbours' states, so its weight at the Fermi level can be too high."], "structure": {"cell": {"a": 5.776, "c": 8.924}, "sites": [["Ca", "4f", "1/3", "2/3", 0.0564], ["Ag", "6h", 0.8327, 0.6654, 0.25], ["Al", "2a", 0, 0, 0]], "relaxed_in": "r²SCAN", "starting_structure": "a calculated one from the Alexandria database"}, "values": {"filled_shells": {"Ag 4d": {"electrons_per_atom": 9.8, "centre_eV": -5.07, "lower_mark_eV": -5.9, "upper_mark_eV": -4.2}, "Al 3p": {"electrons_per_atom": 3.2, "centre_eV": -2.0, "lower_mark_eV": -5.4, "upper_mark_eV": -0.3}}, "states_at_the_fermi_level_per_eV_per_atom": 0.41, "mean_states_per_eV_per_atom_in_ranges_from_the_fermi_level": {"−1.5 to 0 eV": 0.44, "−0.3 to 0 eV": 0.44, "0 to 0.3 eV": 0.38, "0 to 1.5 eV": 0.44}, "shares_at_the_fermi_level_percent": {"Ca 3d": 35, "Al 3p": 28, "Ag 4d": 6, "the rest": 31}, "states_at_the_fermi_level_per_eV_per_atom_of_its_element": {"Ca 3d": 0.43, "Ag 4d": 0.048, "Al 3p": 0.7}}, "ground_state": {"method": "r²SCAN", "program": "our DFT code", "energy_above_hull_meV_per_atom": 0, "magnetic_order": "none"}, "notes_on_the_results": {"notes": ["Within 1.5 eV of the Fermi level the density of states, per eV and atom and averaged over about 0.1 eV, is highest (0.62) at the upper end of that range. Within 1.5 eV of the Fermi level it is lowest (0.30) at the lower end of that range."]}, "run_times": {"this_property": ["Our DFT code, r²SCAN single point with density of states, 2 runs (12 atoms, 196 k-points, 1,352-point k-mesh for the density of states): 15 to 20 s each on 16 vCPUs (AMD EPYC).", "Of these, the runs added for the analysis of the shells (methods run: r²SCAN) used 5.3 vCPU-minutes.", "Of these, the runs added for the analysis of the Fermi level (methods run: r²SCAN) used 4.0 vCPU-minutes.", "A calculation may also rest on runs that weren't added for it."]}}